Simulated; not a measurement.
{"formula": "Cs2MgSn3Se8", "space_group": "P2_12_12_1", "property": "relaxed structure and ground state", "method": {"name": "vdW-DF-cx", "program": "VASP 6.6.1", "in_general": "The crystal is relaxed with density functional theory in VASP, a plane-wave PAW code, using vdW-DF-cx, a nonlocal van der Waals functional, with spin. DFT starts from a learned potential's guess (PET-MAD or PET-OMat) where that lies near the starting structure, and from the starting structure too where the guess goes far. A few collinear magnetic orders are tried wherever a moment survives, and the relaxation keeps the starting symmetry unless such an order lowers it. All this is at 0 K, for perfectly ordered crystals, without zero-point energy, spin–orbit coupling or a Hubbard U. VASP gives the energies, forces and stresses, and our own optimiser moves the atoms and the cell, with the stress corrected for the finite cutoff."}, "values": {"volume_Å3_per_atom": 32.68, "density_g_per_cm3": 4.64, "formation_energy_eV_per_atom": -0.736, "band_gap_eV": 1.08, "least_direct_gap_eV": 1.08, "magnetic_order": "none"}, "structure": {"cell": {"a": 7.889, "b": 12.542, "c": 18.5}, "sites": [["Cs", "4a", 0.2434, 0.1839, 0.1564], ["Cs", "4a", 0.2471, 0.8779, 0.0511], ["Mg", "4a", 0.0172, 0.997, 0.3461], ["Sn", "4a", 0.0024, 0.4815, 0.652], ["Sn", "4a", 0.232, 0.4249, 0.9843], ["Sn", "4a", 0.2406, 0.4445, 0.3205], ["Se", "4a", 0.0148, 0.1205, 0.9529], ["Se", "4a", 0.0205, 0.1128, 0.7388], ["Se", "4a", 0.0303, 0.8766, 0.2321], ["Se", "4a", 0.04, 0.8694, 0.4565], ["Se", "4a", 0.2332, 0.6285, 0.1588], ["Se", "4a", 0.2368, 0.6258, 0.9527], ["Se", "4a", 0.2494, 0.8585, 0.851], ["Se", "4a", 0.2492, 0.6456, 0.3532]], "relaxed_in": "vdW-DF-cx", "starting_structure": "a measured one from the Crystallography Open Database", "before_relaxation": {"space_group": "P2_12_12_1", "cell": {"a": 7.905, "b": 12.766, "c": 18.474}, "sites": [["Cs", "4a", 0.2457, 0.1827, 0.1551], ["Cs", "4a", 0.2492, 0.8699, 0.0535], ["Mg", "4a", 0.0204, 0.9972, 0.3473], ["Sn", "4a", 0.0065, 0.482, 0.6519], ["Sn", "4a", 0.2327, 0.4298, 0.9848], ["Sn", "4a", 0.2371, 0.4483, 0.3198], ["Se", "4a", 0.0085, 0.1151, 0.9523], ["Se", "4a", 0.0126, 0.1069, 0.7389], ["Se", "4a", 0.027, 0.8819, 0.2333], ["Se", "4a", 0.0344, 0.8746, 0.458], ["Se", "4a", 0.2313, 0.6232, 0.1569], ["Se", "4a", 0.2395, 0.6228, 0.9497], ["Se", "4a", 0.2435, 0.8651, 0.8513], ["Se", "4a", 0.2442, 0.6418, 0.3559]]}}, "measured": ["Measured at an unlisted temperature: a = 7.905 Å, b = 12.766 Å and c = 18.474 Å (Morris et al., Chemistry of Materials, 2013; COD 4001811). The relaxed volume is 1.8% smaller. In the measured cell, the relaxed fractional coordinates put every atom within 0.12 Å of its measured place."], "notes_on_the_results": {"notes": ["Relaxed Cs₂MgSn₃Se₈: space group P2_12_12_1, 56 atoms in the primitive cell, 32.68 Å³ per atom, 4.64 g/cm³", "Neighbours: Cs1 has 11 Se at 3.64 to 4.43 Å, 1 Cs at 4.30 Å, 4 Sn at 4.39 to 4.65 Å and 1 Mg at 4.43 Å [1 more Se at 5.13 Å]. Cs2 has 9 Se at 3.65 to 4.03 Å. Mg has 4 Se (1 at 2.57, 1 at 2.58 and 2 at 2.60 Å) [MgSe₄ tetrahedron, angles 96 to 118°]. Sn1, Sn2 and Sn3 have 4 Se at 2.50 to 2.61 Å [SnSe₄ tetrahedron, angles 96 to 119°]. Se1 and Se6 have 2 Sn at 2.58 to 2.61 Å (83 to 98° apart) and 3 Cs at 3.65 to 4.25 Å. Se2 has 2 Sn at 2.57 and 2.61 Å (95° apart) and 3 Cs (1 at 3.88, 1 at 3.93 and 1 at 4.43 Å). Se3 has 1 Sn at 2.50 Å, 1 Mg at 2.60 Å and 3 Cs (1 at 3.76, 1 at 3.84 and 1 at 4.43 Å). Se4 has 1 Sn at 2.51 Å, 1 Mg at 2.60 Å and 3 Cs (1 at 3.84, 1 at 3.99 and 1 at 4.13 Å). Se5 has 1 Sn at 2.50 Å, 1 Mg at 2.57 Å and 1 Cs at 3.71 Å. Se7 has 1 Sn at 2.52 Å, 1 Mg at 2.58 Å and 2 Cs at 3.64 and 3.71 Å. Se8 has 2 Sn at 2.59 Å (84° apart) and 2 Cs at 3.92 and 4.04 Å. The shortest Sn–Sn distance is 3.45 Å and Mg–Sn 3.75 Å.", "Formation energy: −0.736 eV per atom, from bcc Cs (space group Im-3m), hcp Mg (space group P6_3/mmc), white Sn (space group I4_1/amd; vdW-DF-cx puts this form 56 meV per atom lower than grey Sn) and trigonal Se (space group P3_121).", "Magnetism: no moments survive from a start with parallel spins.", "Band gap (vdW-DF-cx): 1.08 eV, direct, at Γ."]}, "run_times": {"this_calculation": ["The learned potential PET-MAD, first guess at the structure, which DFT may not use (56 atoms): 27 s on 4 vCPUs (AMD EPYC).", "VASP, vdW-DF-cx single point, 2 runs (56 atoms): 20 min (12 k-points) and 37 min (4 k-points, spin-polarised, light settings) on 32 vCPUs.", "The learned potential PET-OMat, finite-difference Hessian to precondition DFT's relaxation (56 atoms): 19 s on 4 vCPUs (AMD EPYC).", "VASP, vdW-DF-cx relaxation (56 atoms, 4 k-points, 7 steps): 47 min on 32 vCPUs (AMD EPYC).", "VASP, vdW-DF-cx single point with band energies (56 atoms, 6 k-points, bands at 31 k-points): 2.0 h on 32 vCPUs (AMD EPYC).", "Together these used 119 vCPU-hours."]}}